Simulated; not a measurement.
{"formula": "FePaOsO6", "space_group": "C2/c", "property": "Mössbauer parameters", "of": {"nucleus": "189Os"}, "method": {"name": "r²SCAN", "program": "dft", "known_error": "These runs use the DFT code's usual PAW data, as the ground state did."}, "notes": ["The parameters are for atoms at rest. Velocities are for the γ ray of 36.2 keV. They are calculated without the U, on the structure and in the magnetic order that r²SCAN+U gave. The coupling is eQVzz, for the ground level's tabulated quadrupole moment Q of +860 mb (Stone, IAEA, INDC(NDS)-0833, 2021).", "The hyperfine field rests on the calculated magnetic order, leaves out its orbital and dipolar parts, which can be as large, and isn't given as a value. It has hardly been tested at this nucleus, and may be several times off.", "The isomer shift is against a source of ¹⁸⁹Ir, from the density at the nucleus by a straight line that is fitted to the measured shifts of 5 sites. So few sites, none of them in an alloy, make the known error itself unsure, and three of them are complex ions, which we calculated in salts of our own choice. We haven't compared this nucleus's calculated couplings with measured ones.", "Spin–orbit coupling is left out, which can move the gradients at and beside Pa and Os. In our tests it moved some heavy elements' by next to nothing, and Bi's in Bi₂Se₃ by over half.", "The gradients are those of the magnetic state, whose order, uneven filling of the orbitals or slight distortion can give a site a gradient or an asymmetry that the structure's symmetry forbids.", "The gradient at Os depends on how its open d shell is filled, which spin–orbit coupling, left out here, can change. In our tests on four salts of Fe with nearly degenerate d orbitals, the splittings were mostly 1.6 to 3 times too large.", "The remaining notes are on the crystal's structure and ground state.", "Few compounds of Pa have been made, so a missing competing phase is likelier than usual.", "The magnetic orders were compared without spin–orbit coupling, which is strong on Os, and can change which is lowest.", "r²SCAN+U can choose the wrong magnetic order, or give one to a crystal that really has none.", "With a U, an order of the d orbitals can distort a crystal far more than it really does."], "caution": "Some of these results are doubtful; see the notes after them.", "values": {"sites": {"Os": {"isomer_shift_mm_per_s": 0.23, "quadrupole_coupling_mm_per_s": 4.49, "Vzz_1e21_V_per_m2": 6.31, "asymmetry": 0.18, "Vzz_axis": "at 54° to its shortest bond (to O)", "contact_hyperfine_field_T": null}}}, "structure": {"cell": {"a": 5.489, "b": 9.252, "c": 8.826, "beta": 90.64}, "sites": [["Fe", "4a", 0, 0, 0], ["Pa", "4e", 0, 0.3375, 0.25], ["Os", "4e", 0, 0.6739, 0.25], ["O", "8f", 0.1441, 0.1696, 0.6282], ["O", "8f", 0.1505, 0.4803, 0.6296], ["O", "8f", 0.1952, 0.1699, 0.1313]], "relaxed_in": "r²SCAN+U (U = 2.5 eV on Fe)", "starting_structure": "a calculated one from the Alexandria database"}, "ground_state": {"method": "r²SCAN+U", "program": "dft", "energy_above_hull_meV_per_atom": 156, "magnetic_order": "ferrimagnetic"}, "notes_on_the_results": {"notes": ["At Os the calculation gives a contact hyperfine field of +85.0 T, counted as positive along the crystal's net spin moment.", "By Löwdin's projections in the DFT code, Os's d orbitals hold 5.81 electrons, and dxy + dx²−y² − (dxz + dyz)/2 − dz² is +0.01, with z along the axis of Vzz. These counts move charge from anions to cations, so they compare only between sites with like neighbours, and to about 0.03 electron. A positive imbalance makes Vzz more positive, but uneven p orbitals, which aren't counted, often outweigh it.", "By the DFT code in r²SCAN the crystal is a metal, with moments of up to 3.48 μB, so these values are of another state than the DFT code's in r²SCAN+U.", "The remaining notes are on the crystal's structure and ground state.", "The crystal's relaxation began in space group P-31c with 18 atoms in the primitive cell, and didn't keep that symmetry.", "The electrons with a U may settle in several states, and this is the lowest that a search found in this cell.", "The crystal has moments on Os, which has no U, and in our tests on such compounds the gap in r²SCAN+U was typically a third of HSE06's."]}, "run_times": {"this_property": ["r²SCAN single point with electric field gradients (18 atoms, 864 k-points, spin-polarised): 2.2 min on 16 vCPUs (Intel Xeon).", "r²SCAN single point with electric field gradients on a coarser k-mesh as a check (18 atoms, 405 k-points, spin-polarised): 2.0 min on 16 vCPUs (Intel Xeon).", "r²SCAN single point (18 atoms, 48 k-points, spin-polarised): 78 s on 4 vCPUs (Intel Xeon).", "r²SCAN single point, 2 runs (18 atoms, 405 k-points, spin-polarised): 1.7 to 1.9 min each on 16 vCPUs (Intel Xeon).", "Together these used 2.2 vCPU-hours."]}}